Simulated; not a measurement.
{"formula": "In2S5", "space_group": "Cc", "property": "second-order optical susceptibility", "method": {"name": "r²SCAN perturbation theory to third order, for the electrons at low frequency with the ions held, on the structure from r²SCAN+rVV10", "program": "The DFT code, with our own scripts for the figures over directions", "known_error": "In our tests on CdTe, ZnGeP₂, GaAs and ZnO, whose gaps in r²SCAN are under 1.5 eV, the largest entries were 1.2, 1.2, 1.35 and 3.2 times those measured with infrared light (ZnO's by Zu et al., arXiv:2304.14532), and a smaller entry was far rougher."}, "notes": ["The response has local fields but no excitons, and keeps r²SCAN's own gap, which is about 1.4 eV on its k-mesh, though a mesh can miss the band edges.", "d is half of χ⁽²⁾, in Voigt's notation with x along a, y along b and z normal to both. Symmetry, and Kleinman's at low frequency, gives the entries that aren't listed, and all change sign in the inverted crystal.", "A powder's d is Kurtz and Perry's root mean square over orientations, which ignores phase matching. The largest d is a size, without its sign.", "The remaining notes are on the crystal's structure and ground state.", "The gap in r²SCAN+rVV10 is typically 20 to 30% too narrow, by our tests."], "caution": "The crystal's structure or ground state is in some doubt; see the notes after the results.", "values": {"powder_d_pm_per_V": 9.87, "largest_d_with_pump_and_harmonic_polarised_alike_pm_per_V": 14.8, "light_polarised_for_that_d": "at θ = 78° from z and φ = 38° from x", "d_pm_per_V": {"d11": -13.5, "d32": -8.12, "d33": 7.46, "d12": -7.42, "d13": 2.98, "d31": -2.34}, "refractive_indices_for_light_polarised": {"at θ = 88° from z and φ = 180° from x": 2.462, "along b": 2.553, "at θ = 2° from z and φ = 0° from x": 2.664}, "miller_ratio_pm_per_V": 0.057}, "structure": {"cell": {"a": 3.98, "b": 14.93, "c": 11.157, "beta": 94.26}, "sites": [["In", "4a", 0, 0.0127, 0], ["In", "4a", 0.0507, 0.3765, 0.7427], ["S", "4a", 0.0512, 0.0199, 0.2612], ["S", "4a", 0.1035, 0.3167, 0.1374], ["S", "4a", 0.3729, 0.3509, 0.9906], ["S", "4a", 0.4358, 0.2819, 0.2788], ["S", "4a", 0.4979, 0.1122, 1.0104]], "relaxed_in": "r²SCAN+rVV10", "starting_structure": "a guess, made by putting other elements into another crystal's structure, and relaxing or resizing it with learned potentials"}, "ground_state": {"method": "r²SCAN+rVV10", "program": "dft", "energy_above_hull_meV_per_atom": 73, "magnetic_order": "none"}, "notes_on_the_results": {"notes": ["Miller's ratio is the powder's d over the cube of the mean linear susceptibility. The run bounds its own numerical error at 0.01 pm/V in an entry of d.", "The remaining notes are on the crystal's structure and ground state.", "The crystal's strongest bonds, judged by their lengths, formed layers before its relaxation, and now form a three-dimensional network.", "An estimate puts this formula's other structure higher. It rests on a stored DFT result in the DFT code's r²SCAN, shifted by a fit to the scale of the DFT code's r²SCAN+rVV10. Only the shift depends on a structure that a learned potential relaxed."]}, "run_times": {"this_property": ["r²SCAN DFPT Raman tensors and χ⁽²⁾ with their ground state (14 atoms, 72 k-points, 484-point k-mesh for the density and further k-points of its own for the field's response): 6.3 min on 16 vCPUs (AMD EPYC)."]}}